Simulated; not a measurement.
{"material": "amorphous Co₆₈Ta₂₀W₁₂", "nominal_atomic_percent": {"Co": 68.0, "Ta": 20.0, "W": 12.0}, "how_its_cells_were_made": "The learned potential PET-OMat-S 1.0 cooled 4 melts of about 100 atoms (starting temperature 2000 to 2200 K) at 16 to 17 K/ps, with its pressure corrected to DFT's, to 45% of their starting temperature, and then to 300 K in a few ps. VASP, in r²SCAN at one k-point, with collinear spin from a ferromagnetic start, then relaxed each glass's atoms and volume at 0 K. So fast a quench leaves more disorder than a real glass has, and the composition may really crystallise or unmix.", "cell": "Number 4 of 4. One cell's values scatter about the glass's.", "atoms_in_the_cell": {"Co": 68, "Ta": 20, "W": 12}, "structure": {"method": "A learned potential's quench, relaxed in r²SCAN by VASP.", "cubic_cell_side_angstrom": 10.839, "positions_angstrom": {"Co": [[6.86, 8.54, 0.62], [5.66, 2.34, 6.96], [6.96, 2.09, 1.21], [1.24, 8.18, 4.78], [5.71, 9.25, 4.88], [1.68, 6.61, 3.12], [10.54, 5.7, 1.89], [5.23, 1.44, 2.57], [6.33, 6.11, 1.15], [0.61, 7.98, 1.23], [7.8, 2.7, 5.71], [4.66, 9.58, 2.61], [4.34, 1.07, 8.79], [9.34, 1.96, 0.15], [2.18, 2.47, 8.83], [3.55, 9.42, 8.93], [3.91, 7.6, 4.07], [8.41, 5.62, 3.11], [0.73, 2.01, 1.19], [7.5, 3.24, 3.41], [7.97, 7.46, 5.11], [10.11, 2.98, 4.85], [2.15, 4.92, 9.69], [4.28, 5.54, 10.65], [6.13, 10.46, 8.9], [0.21, 1.29, 9.41], [6.29, 4.24, 10.36], [7.79, 10.76, 0.31], [9.38, 8.72, 10.59], [9.4, 5.48, 7.94], [0.78, 2.03, 6.74], [10.71, 10.59, 7.47], [3.32, 2.64, 3.19], [10.06, 9.03, 5.76], [8.83, 9.36, 1.94], [8.73, 3.97, 9.61], [10.83, 5.29, 4.23], [2.88, 9.28, 0.62], [1.34, 10.57, 5.52], [5.41, 8.43, 7.73], [7.55, 0.95, 7.33], [2.1, 0.13, 7.89], [0.12, 4.5, 6.5], [8.75, 7.03, 1.23], [4.78, 2.15, 0.11], [0.07, 3.96, 0.27], [3.89, 0.33, 4.33], [4.45, 4.61, 6.44], [9.95, 3.47, 2.62], [8.23, 9.77, 4.22], [1.89, 5.74, 1.0], [3.48, 5.07, 3.33], [7.48, 6.88, 7.43], [1.24, 8.53, 7.14], [3.07, 0.69, 1.86], [2.4, 7.31, 10.3], [10.5, 6.78, 6.05], [5.17, 10.76, 6.78], [0.91, 6.32, 8.08], [4.98, 7.94, 10.17], [5.37, 3.9, 1.82], [10.64, 10.1, 3.52], [2.24, 4.29, 7.42], [5.55, 6.05, 8.62], [6.76, 10.55, 2.52], [0.25, 3.88, 8.81], [1.34, 4.04, 2.6], [7.36, 8.64, 9.17]], "Ta": [[3.33, 1.75, 6.36], [8.92, 1.15, 2.66], [9.89, 7.65, 3.53], [6.99, 4.33, 7.69], [2.43, 6.24, 5.66], [9.55, 0.68, 5.51], [2.24, 9.5, 3.07], [2.92, 3.39, 0.81], [7.57, 9.43, 6.68], [3.41, 9.15, 6.07], [4.37, 3.67, 8.78], [0.08, 10.53, 1.01], [8.52, 5.06, 5.46], [1.15, 1.4, 3.67], [0.9, 9.14, 9.54], [5.13, 10.56, 0.33], [6.77, 7.88, 3.04], [6.98, 1.99, 9.55], [5.48, 6.83, 5.94], [4.06, 7.19, 1.71]], "W": [[9.0, 10.69, 9.1], [3.37, 6.84, 8.14], [9.62, 8.01, 8.12], [7.8, 6.35, 9.87], [6.54, 0.79, 4.87], [2.45, 0.64, 10.38], [8.25, 4.29, 1.07], [10.51, 6.34, 10.23], [5.95, 5.44, 3.72], [5.16, 3.15, 4.61], [9.34, 2.55, 7.68], [1.95, 3.69, 4.97]]}}, "density": {"method": "The volume that VASP's r²SCAN gave after the learned potential's quench.", "known_error": "Against 31 measured amorphous metals it was 3% high on average, and its root-mean-square error in a change was 9%.", "g_per_cm3": 12.8}}